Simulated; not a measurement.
{"formula": "Ti5Sn3", "space_group": "P6_3/mcm", "property": "electric field gradients and quadrupole couplings", "method": {"name": "r²SCAN", "program": "dft", "known_error": "In our tests on 74 crystals, 83 quadrupole couplings of various elements lay typically 10% from the measured ones, and within 25% four times in five, though small ones can be far off."}, "notes": ["The gradients are for atoms at rest. Vzz is the tensor's principal value of largest size. A coupling is the size of eQVzz/h, for the isotope's tabulated quadrupole moment Q (Stone, IAEA, INDC(NDS)-0833, 2021). A site's number counts its element's sites in the structure's order.", "Spin–orbit coupling is left out, which can move the gradients at and beside Sn. In our tests it moved some heavy elements' by next to nothing, and Bi's in Bi₂Se₃ by over half."], "caution": "Some of these results are doubtful; see the notes after them.", "values": {"sites": {"Ti1": {"Vzz_1e21_V_per_m2": -3.01, "asymmetry": 0.0, "Vzz_axis": "along c (towards a neighbouring Ti)", "isotope": "49Ti", "quadrupole_coupling_size_MHz": 18.0, "highest_NQR_line_MHz": 3.86}, "Ti2": {"Vzz_1e21_V_per_m2": -3.02, "asymmetry": 0.34, "Vzz_axis": "at right angles to c (towards a neighbouring Sn)", "isotope": "49Ti", "quadrupole_coupling_size_MHz": 18.0, "highest_NQR_line_MHz": 3.81}, "Sn": {"Vzz_1e21_V_per_m2": 11.3, "asymmetry": 0.88}}}, "structure": {"cell": {"a": 8.04, "c": 5.426}, "sites": [["Ti", "4d", "1/3", "2/3", 0], ["Ti", "6g", 0.2441, 0, 0.25], ["Sn", "6g", 0.6088, 0, 0.25]], "relaxed_in": "r²SCAN", "starting_structure": "a measured one from the Crystallography Open Database"}, "ground_state": {"method": "r²SCAN", "program": "dft", "energy_above_hull_meV_per_atom": 0, "magnetic_order": "none"}, "notes_on_the_results": {"notes": ["At Sn, a coarser mesh of k-points may change the gradient by up to a quarter, or by 0.04 × 10²¹ V/m² where it is small.", "Where the asymmetry is near 1, Vzz's sign and axis say little."]}, "run_times": {"this_property": ["r²SCAN single point with electric field gradients (16 atoms, 768 k-points): 16 s on 16 vCPUs (Intel Xeon).", "r²SCAN single point with electric field gradients (16 atoms, 324 k-points): 23 s on 4 vCPUs (AMD EPYC).", "Together these used 5.8 vCPU-minutes."]}}